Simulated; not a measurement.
{"material": "amorphous HfSnO₄ on GaN", "family": "amorphous insulators on GaN and silicon carbide", "design": {"channel": "GaN", "host": "Hf", "guest": "Sn", "share": 0.5, "nitrogen": 0}, "what": "one periodic stack of amorphous HfSnO₄ and GaN(0001), with two interfaces", "formula": "Ga120Hf18Sn18H18N120O81", "method": "Quenched from the melt with the learned potential PET-MAD, and partly relaxed in r²SCAN with the channel's inner planes held. The barriers use this stack's line-up, HSE06 edges for the channel, and dielectric-dependent PBE0 edges for the vibrating glass. The channel is two mirrored halves, whose backs are capped with hydrogen and face each other across a gap.", "check_against_measurements": {"summary": "Barriers for holes were compared with 18 photoemission values from three groups, mostly of simple oxides on GaN. A change of insulator within one group's values was 0.63 eV off, against 1.03 eV for predicting no change, but among the metal oxides alone it was hardly better than predicting no change. Barriers for electrons failed the same check (1.6 eV off, no better than no change), and oxynitrides, the interface's own dipole and the other properties are unchecked.", "properties": {"barrier for holes": {"bar": "missed, with an error in a change of 0.63 eV, where 0.5 was allowed and predicting no change gives 1.03", "least_change_taken_as_resolved": "0.65 eV"}}, "failed": {"barrier for electrons": "an error in a change of 1.63 eV, against a bar of 0.50 and 1.60 for predicting no change"}}, "known_limit": "Against 12 measured cases on GaN and SiC, ten of this method's conduction edges were within about 0.8 eV, as often high as low. MgO's was about 3 eV too low, and that of an oxide of Al and Ti 1.5 eV too high. So a change in the barrier for electrons between insulators was no better than predicting none.", "caveats": ["By our own rule, a cell is partly crystallised if its cations' strongest Bragg peak is over half a perfect crystal's. Glassy ones have 0.15 to 0.4 of it, and some lie between.", "The hybrid's gaps of these glasses can miss those of real films by about 2 eV either way. Silica's is 9.9 eV against a measured 8.9 (Afanas'ev and Stesmans, 2000), and MgO's barriers on GaN are 2.3 eV for holes and 0.1 for electrons, against a measured 1.2 and 2.8 (Supardan and colleagues, 2019)."], "against_photoemission": "This very pair wasn't compared. In the check's HfO₂ on GaN, the barrier for holes is 0.31 eV above the median of 2 series of measurements (whose values span 1.3 eV). This design may miss by another amount.", "quench_ps": 13.8, "partly_crystallised": false, "strongest_bragg_peak_of_the_cations": 0.273, "barriers_ev": {"electrons": 0.114, "holes": 1.073}, "r2scan_gap_at_one_k_point_ev": 0.004, "largest_force_left_ev_angstrom": 0.053, "structure_from_learned_potential": {"lattice_angstrom": [[9.567, 5.524, 0.0], [-9.567, 5.524, 0.0], [0.0, 0.0, 46.626]], "sites_fractional": [["Ga", 0.0043, 0.5014, 0.6023], ["Ga", 0.1743, 0.8347, 0.6027], ["Ga", 0.002, 0.0031, 0.6035], ["Ga", 0.1687, 0.3325, 0.6025], ["Ga", 0.3339, 0.6668, 0.6023], ["Ga", 0.3335, 0.1617, 0.6019], ["Ga", 0.4973, 0.4996, 0.6011], ["Ga", 0.6657, 0.8416, 0.6045], ["Ga", 0.5014, 0.0021, 0.601], ["Ga", 0.6699, 0.3353, 0.6021], ["Ga", 0.8347, 0.6673, 0.5956], ["Ga", 0.8401, 0.1701, 0.6034], ["N", 0.1674, 0.6668, 0.5877], ["N", 0.3363, 0.0011, 0.5863], ["N", 0.1695, 0.1666, 0.5881], ["N", 0.3323, 0.4987, 0.5872], ["N", 0.4996, 0.8341, 0.5876], ["N", 0.5012, 0.3336, 0.5878], ["N", 0.6673, 0.671, 0.5895], ["N", 0.8356, 0.0022, 0.5884], ["N", 0.6737, 0.1708, 0.5883], ["N", 0.8365, 0.502, 0.5872], ["N", 0.0031, 0.8354, 0.5891], ["N", 0.0033, 0.3343, 0.5881], ["Ga", 0.1671, 0.6669, 0.5466], ["Ga", 0.334, 0.0003, 0.5458], ["Ga", 0.1675, 0.1672, 0.5467], ["Ga", 0.3324, 0.4997, 0.5462], ["Ga", 0.4997, 0.8334, 0.5465], ["Ga", 0.4998, 0.3325, 0.5465], ["Ga", 0.6651, 0.6677, 0.5463], ["Ga", 0.8332, 0.0005, 0.547], ["Ga", 0.668, 0.1669, 0.5467], ["Ga", 0.8338, 0.4986, 0.5456], ["Ga", 0.0028, 0.8361, 0.5463], ["Ga", 0.0004, 0.333, 0.5466], ["N", 0.0, 0.5, 0.5323], ["N", 0.1667, 0.8333, 0.5323], ["N", 0.0, 0.0, 0.5323], ["N", 0.1667, 0.3333, 0.5323], ["N", 0.3333, 0.6667, 0.5323], ["N", 0.3333, 0.1667, 0.5323], ["N", 0.5, 0.5, 0.5323], ["N", 0.6667, 0.8333, 0.5323], ["N", 0.5, 0.0, 0.5323], ["N", 0.6667, 0.3333, 0.5323], ["N", 0.8333, 0.6667, 0.5323], ["N", 0.8333, 0.1667, 0.5323], ["Ga", 0.0, 0.5, 0.4903], ["Ga", 0.1667, 0.8333, 0.4903], ["Ga", 0.0, 0.0, 0.4903], ["Ga", 0.1667, 0.3333, 0.4903], ["Ga", 0.3333, 0.6667, 0.4903], ["Ga", 0.3333, 0.1667, 0.4903], ["Ga", 0.5, 0.5, 0.4903], ["Ga", 0.6667, 0.8333, 0.4903], ["Ga", 0.5, 0.0, 0.4903], ["Ga", 0.6667, 0.3333, 0.4903], ["Ga", 0.8333, 0.6667, 0.4903], ["Ga", 0.8333, 0.1667, 0.4903], ["N", 0.1667, 0.6667, 0.4766], ["N", 0.3333, 1.0, 0.4766], ["N", 0.1667, 0.1667, 0.4766], ["N", 0.3333, 0.5, 0.4766], ["N", 0.5, 0.8333, 0.4766], ["N", 0.5, 0.3333, 0.4766], ["N", 0.6667, 0.6667, 0.4766], ["N", 0.8333, 1.0, 0.4766], ["N", 0.6667, 0.1667, 0.4766], ["N", 0.8333, 0.5, 0.4766], ["N", 0.0, 0.8333, 0.4766], ["N", 1.0, 0.3333, 0.4766], ["Ga", 0.1667, 0.6667, 0.4346], ["Ga", 0.3333, 1.0, 0.4346], ["Ga", 0.1667, 0.1667, 0.4346], ["Ga", 0.3333, 0.5, 0.4346], ["Ga", 0.5, 0.8333, 0.4346], ["Ga", 0.5, 0.3333, 0.4346], ["Ga", 0.6667, 0.6667, 0.4346], ["Ga", 0.8333, 1.0, 0.4346], ["Ga", 0.6667, 0.1667, 0.4346], ["Ga", 0.8333, 0.5, 0.4346], ["Ga", 0.0, 0.8333, 0.4346], ["Ga", 1.0, 0.3333, 0.4346], ["N", 0.0, 0.5, 0.4209], ["N", 0.1667, 0.8333, 0.4209], ["N", 0.0, 0.0, 0.4209], ["N", 0.1667, 0.3333, 0.4209], ["N", 0.3333, 0.6667, 0.4209], ["N", 0.3333, 0.1667, 0.4209], ["N", 0.5, 0.5, 0.4209], ["N", 0.6667, 0.8333, 0.4209], ["N", 0.5, 0.0, 0.4209], ["N", 0.6667, 0.3333, 0.4209], ["N", 0.8333, 0.6667, 0.4209], ["N", 0.8333, 0.1667, 0.4209], ["Ga", 0.0, 0.5, 0.3789], ["Ga", 0.1667, 0.8333, 0.3789], ["Ga", 0.0, 0.0, 0.3789], ["Ga", 0.1667, 0.3333, 0.3789], ["Ga", 0.3333, 0.6667, 0.3789], ["Ga", 0.3333, 0.1667, 0.3789], ["Ga", 0.5, 0.5, 0.3789], ["Ga", 0.6667, 0.8333, 0.3789], ["Ga", 0.5, 0.0, 0.3789], ["Ga", 0.6667, 0.3333, 0.3789], ["Ga", 0.8333, 0.6667, 0.3789], ["Ga", 0.8333, 0.1667, 0.3789], ["N", 0.1667, 0.6667, 0.3652], ["N", 0.3333, 1.0, 0.3652], ["N", 0.1667, 0.1667, 0.3652], ["N", 0.3333, 0.5, 0.3652], ["N", 0.5, 0.8333, 0.3652], ["N", 0.5, 0.3333, 0.3652], ["N", 0.6667, 0.6667, 0.3652], ["N", 0.8333, 1.0, 0.3652], ["N", 0.6667, 0.1667, 0.3652], ["N", 0.8333, 0.5, 0.3652], ["N", 0.0, 0.8333, 0.3652], ["N", 1.0, 0.3333, 0.3652], ["H", 0.3333, 1.0, 0.3433], ["H", 0.1667, 0.1667, 0.3433], ["H", 0.3333, 0.5, 0.3433], ["H", 0.5, 0.8333, 0.3433], ["H", 0.6667, 0.6667, 0.3433], ["H", 0.6667, 0.1667, 0.3433], ["H", 0.8333, 0.5, 0.3433], ["H", 0.0, 0.8333, 0.3433], ["H", 1.0, 0.3333, 0.3433], ["Ga", 0.0008, 0.4993, 0.0012], ["Ga", 0.1676, 0.8361, 0.9996], ["Ga", 0.0034, 0.0054, 0.9966], ["Ga", 0.1707, 0.3366, 0.0022], ["Ga", 0.3334, 0.6689, 0.0006], ["Ga", 0.3333, 0.1702, 0.9981], ["Ga", 0.5015, 0.5034, 0.9991], ["Ga", 0.67, 0.8351, 0.0013], ["Ga", 0.5018, 0.0013, 0.9991], ["Ga", 0.6672, 0.3332, 0.0014], ["Ga", 0.8328, 0.6648, 0.9997], ["Ga", 0.8342, 0.1684, 0.9981], ["N", 0.1677, 0.6692, 0.0145], ["N", 0.3356, 0.0043, 0.0125], ["N", 0.1687, 0.168, 0.0138], ["N", 0.3365, 0.505, 0.0145], ["N", 0.4996, 0.8347, 0.0141], ["N", 0.499, 0.3344, 0.0137], ["N", 0.6687, 0.6674, 0.0141], ["N", 0.8376, 0.0041, 0.013], ["N", 0.6665, 0.1653, 0.0142], ["N", 0.8339, 0.4978, 0.0148], ["N", 0.9997, 0.8377, 0.0129], ["N", 0.001, 0.3326, 0.0141], ["Ga", 0.1671, 0.6673, 0.0557], ["Ga", 0.3341, 0.001, 0.0547], ["Ga", 0.1668, 0.1658, 0.0552], ["Ga", 0.3342, 0.5009, 0.0557], ["Ga", 0.4999, 0.8337, 0.0555], ["Ga", 0.4993, 0.3334, 0.0551], ["Ga", 0.667, 0.6663, 0.0554], ["Ga", 0.835, 0.0014, 0.0547], ["Ga", 0.6667, 0.166, 0.0554], ["Ga", 0.8333, 0.4999, 0.0559], ["Ga", 0.9999, 0.8347, 0.0546], ["Ga", 0.9992, 0.3327, 0.0555], ["N", 0.0, 0.5, 0.0694], ["N", 0.1667, 0.8333, 0.0694], ["N", 0.0, 0.0, 0.0694], ["N", 0.1667, 0.3333, 0.0694], ["N", 0.3333, 0.6667, 0.0694], ["N", 0.3333, 0.1667, 0.0694], ["N", 0.5, 0.5, 0.0694], ["N", 0.6667, 0.8333, 0.0694], ["N", 0.5, 0.0, 0.0694], ["N", 0.6667, 0.3333, 0.0694], ["N", 0.8333, 0.6667, 0.0694], ["N", 0.8333, 0.1667, 0.0694], ["Ga", 0.0, 0.5, 0.1114], ["Ga", 0.1667, 0.8333, 0.1114], ["Ga", 0.0, 0.0, 0.1114], ["Ga", 0.1667, 0.3333, 0.1114], ["Ga", 0.3333, 0.6667, 0.1114], ["Ga", 0.3333, 0.1667, 0.1114], ["Ga", 0.5, 0.5, 0.1114], ["Ga", 0.6667, 0.8333, 0.1114], ["Ga", 0.5, 0.0, 0.1114], ["Ga", 0.6667, 0.3333, 0.1114], ["Ga", 0.8333, 0.6667, 0.1114], ["Ga", 0.8333, 0.1667, 0.1114], ["N", 0.1667, 0.6667, 0.1251], ["N", 0.3333, 1.0, 0.1251], ["N", 0.1667, 0.1667, 0.1251], ["N", 0.3333, 0.5, 0.1251], ["N", 0.5, 0.8333, 0.1251], ["N", 0.5, 0.3333, 0.1251], ["N", 0.6667, 0.6667, 0.1251], ["N", 0.8333, 1.0, 0.1251], ["N", 0.6667, 0.1667, 0.1251], ["N", 0.8333, 0.5, 0.1251], ["N", 0.0, 0.8333, 0.1251], ["N", 1.0, 0.3333, 0.1251], ["Ga", 0.1667, 0.6667, 0.1671], ["Ga", 0.3333, 1.0, 0.1671], ["Ga", 0.1667, 0.1667, 0.1671], ["Ga", 0.3333, 0.5, 0.1671], ["Ga", 0.5, 0.8333, 0.1671], ["Ga", 0.5, 0.3333, 0.1671], ["Ga", 0.6667, 0.6667, 0.1671], ["Ga", 0.8333, 1.0, 0.1671], ["Ga", 0.6667, 0.1667, 0.1671], ["Ga", 0.8333, 0.5, 0.1671], ["Ga", 0.0, 0.8333, 0.1671], ["Ga", 1.0, 0.3333, 0.1671], ["N", 0.0, 0.5, 0.1808], ["N", 0.1667, 0.8333, 0.1808], ["N", 0.0, 0.0, 0.1808], ["N", 0.1667, 0.3333, 0.1808], ["N", 0.3333, 0.6667, 0.1808], ["N", 0.3333, 0.1667, 0.1808], ["N", 0.5, 0.5, 0.1808], ["N", 0.6667, 0.8333, 0.1808], ["N", 0.5, 0.0, 0.1808], ["N", 0.6667, 0.3333, 0.1808], ["N", 0.8333, 0.6667, 0.1808], ["N", 0.8333, 0.1667, 0.1808], ["Ga", 0.0, 0.5, 0.2228], ["Ga", 0.1667, 0.8333, 0.2228], ["Ga", 0.0, 0.0, 0.2228], ["Ga", 0.1667, 0.3333, 0.2228], ["Ga", 0.3333, 0.6667, 0.2228], ["Ga", 0.3333, 0.1667, 0.2228], ["Ga", 0.5, 0.5, 0.2228], ["Ga", 0.6667, 0.8333, 0.2228], ["Ga", 0.5, 0.0, 0.2228], ["Ga", 0.6667, 0.3333, 0.2228], ["Ga", 0.8333, 0.6667, 0.2228], ["Ga", 0.8333, 0.1667, 0.2228], ["N", 0.1667, 0.6667, 0.2365], ["N", 0.3333, 1.0, 0.2365], ["N", 0.1667, 0.1667, 0.2365], ["N", 0.3333, 0.5, 0.2365], ["N", 0.5, 0.8333, 0.2365], ["N", 0.5, 0.3333, 0.2365], ["N", 0.6667, 0.6667, 0.2365], ["N", 0.8333, 1.0, 0.2365], ["N", 0.6667, 0.1667, 0.2365], ["N", 0.8333, 0.5, 0.2365], ["N", 0.0, 0.8333, 0.2365], ["N", 1.0, 0.3333, 0.2365], ["H", 0.3333, 1.0, 0.2584], ["H", 0.1667, 0.1667, 0.2584], ["H", 0.3333, 0.5, 0.2584], ["H", 0.5, 0.8333, 0.2584], ["H", 0.6667, 0.6667, 0.2584], ["H", 0.6667, 0.1667, 0.2584], ["H", 0.8333, 0.5, 0.2584], ["H", 0.0, 0.8333, 0.2584], ["H", 1.0, 0.3333, 0.2584], ["O", 0.546, 0.6891, 0.8539], ["Sn", 0.4025, 0.5734, 0.8218], ["O", 0.8462, 0.6349, 0.9624], ["O", 0.3536, 0.153, 0.6408], ["Sn", 0.1721, 0.4967, 0.939], ["O", 0.0185, 0.5976, 0.8018], ["O", 0.8263, 0.5628, 0.858], ["Hf", 0.4858, 0.5506, 0.8892], ["O", 0.6669, 0.8677, 0.6423], ["O", 0.0119, 0.0278, 0.6415], ["O", 0.0456, 0.4184, 0.8604], ["O", 0.2989, 0.5804, 0.6999], ["Hf", 0.6964, 0.401, 0.8821], ["O", 0.0203, 0.0397, 0.9579], ["Sn", 0.3064, 0.2376, 0.8677], ["O", 0.941, 0.5448, 0.6997], ["O", 0.8636, 0.298, 0.8049], ["Hf", 0.8663, 0.4333, 0.7743], ["O", 0.7301, 0.0055, 0.8011], ["O", 0.0003, 0.5067, 0.6406], ["O", 0.5389, 0.7001, 0.7896], ["O", 0.1643, 0.8297, 0.961], ["Hf", 0.9502, 0.7009, 0.8304], ["Sn", 0.1623, 0.1959, 0.9354], ["O", 0.0383, 0.338, 0.6928], ["O", 0.6219, 0.0478, 0.7472], ["O", 0.5199, 0.386, 0.8617], ["Hf", 0.6163, 0.895, 0.7703], ["O", 0.6751, 0.3663, 0.6403], ["O", 0.2143, 0.8692, 0.6987], ["O", 0.3439, 0.3516, 0.6864], ["Hf", 0.6047, 0.8874, 0.8742], ["O", 0.326, 0.1978, 0.8269], ["O", 0.3001, 0.6871, 0.8326], ["O", 0.8089, 0.3148, 0.9023], ["O", 0.8188, 0.019, 0.6898], ["Sn", 0.0901, 0.9159, 0.882], ["O", 0.3916, 0.8112, 0.8829], ["O", 0.5856, 0.7477, 0.906], ["O", 0.2745, 0.3657, 0.7424], ["O", 0.2142, 0.8596, 0.6395], ["Hf", 0.665, 0.1672, 0.9359], ["O", 0.0991, 0.5934, 0.9112], ["O", 0.5149, 0.994, 0.959], ["O", 0.7365, 0.3507, 0.7385], ["O", 0.6114, 0.445, 0.6944], ["O", 0.5103, 0.9802, 0.6927], ["Hf", 0.5894, 0.1609, 0.7201], ["Hf", 0.2024, 0.6032, 0.8749], ["O", 0.8559, 0.1814, 0.6439], ["Hf", 0.5013, 0.3302, 0.6607], ["O", 0.7035, 0.4409, 0.7934], ["O", 0.742, 0.8402, 0.7482], ["Hf", 0.9321, 0.2595, 0.8841], ["Sn", 0.3175, 0.4985, 0.6639], ["O", 0.9961, 0.886, 0.8458], ["O", 0.5035, 0.5036, 0.9604], ["O", 0.1663, 0.6307, 0.7463], ["Sn", 0.9029, 0.3867, 0.6724], ["Sn", 0.8815, 0.9214, 0.7173], ["O", 0.5348, 0.9689, 0.8426], ["Hf", 0.0213, 0.1563, 0.6706], ["Hf", 0.3447, 0.9826, 0.6687], ["O", 0.3143, 0.5596, 0.9057], ["Sn", 0.36, 0.0082, 0.776], ["O", 0.9, 0.756, 0.709], ["Hf", 0.6608, 0.6087, 0.7823], ["Hf", 0.5343, 0.3128, 0.8202], ["O", 0.3288, 0.1932, 0.9578], ["Sn", 0.0851, 0.7439, 0.7268], ["Sn", 0.6669, 0.0207, 0.6649], ["O", 0.3367, 0.6706, 0.96], ["O", 0.4303, 0.1749, 0.7479], ["O", 0.172, 0.8781, 0.7598], ["O", 0.1221, 0.1122, 0.8919], ["O", 0.9071, 0.6186, 0.7528], ["O", 0.0643, 0.0777, 0.7058], ["O", 0.5968, 0.5149, 0.7435], ["O", 0.8191, 0.1925, 0.9601], ["O", 0.6592, 0.2694, 0.8472], ["Sn", 0.7727, 0.5405, 0.7194], ["O", 0.163, 0.3275, 0.6423], ["O", 0.9794, 0.7895, 0.9108], ["Sn", 0.2199, 0.6894, 0.79], ["O", 0.5535, 0.2398, 0.911], ["O", 0.0038, 0.3604, 0.7574], ["O", 0.4971, 0.4687, 0.8065], ["O", 0.6584, 0.8355, 0.9628], ["O", 0.3155, 0.4401, 0.8568], ["O", 0.5266, 0.1391, 0.8007], ["Sn", 0.3334, 0.8983, 0.85], ["Sn", 0.7011, 0.1369, 0.8246], ["O", 0.249, 0.8858, 0.8113], ["O", 0.4723, 0.48, 0.6401], ["O", 0.5167, 0.025, 0.6397], ["O", 0.7288, 0.2245, 0.6864], ["O", 0.638, 0.3079, 0.9624], ["O", 0.832, 0.7256, 0.8026], ["O", 0.1949, 0.3573, 0.9629], ["O", 0.7932, 0.0891, 0.8606], ["O", 0.0263, 0.5133, 0.9621], ["O", 0.6318, 0.5103, 0.9081], ["Hf", 0.5169, 0.8219, 0.9391], ["O", 0.3498, 0.3317, 0.9087], ["Sn", 0.5101, 0.3551, 0.939], ["Sn", 0.0597, 0.2915, 0.7951], ["Sn", 0.1627, 0.4541, 0.7286], ["O", 0.4414, 0.1789, 0.6933], ["O", 0.6348, 0.9998, 0.9107], ["O", 0.407, 0.8469, 0.775], ["O", 0.0662, 0.299, 0.9159], ["Hf", 0.0117, 0.6829, 0.9405], ["O", 0.2359, 0.5078, 0.7933], ["Hf", 0.4202, 0.3386, 0.7254], ["O", 0.1334, 0.7482, 0.8624], ["O", 0.2985, 0.0342, 0.8737], ["O", 0.3383, 0.6528, 0.6402]]}, "structure_after_r2scan": {"lattice_angstrom": [[9.567, 5.524, 0.0], [-9.567, 5.524, 0.0], [0.0, 0.0, 46.626]], "sites_fractional": [["Ga", 0.0018, 0.4986, 0.6022], ["Ga", 0.1689, 0.8306, 0.601], ["Ga", 0.9997, 0.0005, 0.6027], ["Ga", 0.166, 0.3299, 0.6022], ["Ga", 0.3334, 0.6654, 0.6024], ["Ga", 0.3311, 0.1592, 0.6008], ["Ga", 0.4957, 0.4969, 0.6017], ["Ga", 0.6639, 0.8378, 0.6037], ["Ga", 0.4989, 0.9993, 0.6002], ["Ga", 0.6678, 0.3338, 0.6029], ["Ga", 0.833, 0.666, 0.5955], ["Ga", 0.8366, 0.1669, 0.6026], ["N", 0.1662, 0.6634, 0.5877], ["N", 0.3334, 0.9975, 0.5861], ["N", 0.1672, 0.165, 0.5879], ["N", 0.3311, 0.4968, 0.5878], ["N", 0.498, 0.8316, 0.5874], ["N", 0.5004, 0.332, 0.5882], ["N", 0.6647, 0.6676, 0.5895], ["N", 0.8327, 0.9995, 0.5882], ["N", 0.6705, 0.169, 0.5886], ["N", 0.8337, 0.4993, 0.5877], ["N", 0.0003, 0.8336, 0.5883], ["N", 0.0009, 0.3315, 0.5881], ["Ga", 0.1671, 0.666, 0.5463], ["Ga", 0.3337, 0.9998, 0.5453], ["Ga", 0.167, 0.167, 0.5464], ["Ga", 0.3323, 0.4994, 0.5463], ["Ga", 0.4994, 0.8328, 0.5462], ["Ga", 0.5001, 0.3329, 0.5465], ["Ga", 0.6646, 0.6672, 0.5462], ["Ga", 0.833, 0.0002, 0.5467], ["Ga", 0.6677, 0.1671, 0.5466], ["Ga", 0.8334, 0.4981, 0.5456], ["Ga", 0.0018, 0.8354, 0.5458], ["Ga", 0.0002, 0.3326, 0.5465], ["N", 0.0, 0.5, 0.5323], ["N", 0.1667, 0.8333, 0.5323], ["N", 0.0, 0.0, 0.5323], ["N", 0.1667, 0.3333, 0.5323], ["N", 0.3333, 0.6667, 0.5323], ["N", 0.3333, 0.1667, 0.5323], ["N", 0.5, 0.5, 0.5323], ["N", 0.6667, 0.8333, 0.5323], ["N", 0.5, 0.0, 0.5323], ["N", 0.6667, 0.3333, 0.5323], ["N", 0.8333, 0.6667, 0.5323], ["N", 0.8333, 0.1667, 0.5323], ["Ga", 0.0, 0.5, 0.4903], ["Ga", 0.1667, 0.8333, 0.4903], ["Ga", 0.0, 0.0, 0.4903], ["Ga", 0.1667, 0.3333, 0.4903], ["Ga", 0.3333, 0.6667, 0.4903], ["Ga", 0.3333, 0.1667, 0.4903], ["Ga", 0.5, 0.5, 0.4903], ["Ga", 0.6667, 0.8333, 0.4903], ["Ga", 0.5, 0.0, 0.4903], ["Ga", 0.6667, 0.3333, 0.4903], ["Ga", 0.8333, 0.6667, 0.4903], ["Ga", 0.8333, 0.1667, 0.4903], ["N", 0.1667, 0.6667, 0.4766], ["N", 0.3333, 1.0, 0.4766], ["N", 0.1667, 0.1667, 0.4766], ["N", 0.3333, 0.5, 0.4766], ["N", 0.5, 0.8333, 0.4766], ["N", 0.5, 0.3333, 0.4766], ["N", 0.6667, 0.6667, 0.4766], ["N", 0.8333, 1.0, 0.4766], ["N", 0.6667, 0.1667, 0.4766], ["N", 0.8333, 0.5, 0.4766], ["N", 0.0, 0.8333, 0.4766], ["N", 1.0, 0.3333, 0.4766], ["Ga", 0.1667, 0.6667, 0.4346], ["Ga", 0.3333, 1.0, 0.4346], ["Ga", 0.1667, 0.1667, 0.4346], ["Ga", 0.3333, 0.5, 0.4346], ["Ga", 0.5, 0.8333, 0.4346], ["Ga", 0.5, 0.3333, 0.4346], ["Ga", 0.6667, 0.6667, 0.4346], ["Ga", 0.8333, 1.0, 0.4346], ["Ga", 0.6667, 0.1667, 0.4346], ["Ga", 0.8333, 0.5, 0.4346], ["Ga", 0.0, 0.8333, 0.4346], ["Ga", 1.0, 0.3333, 0.4346], ["N", 0.0, 0.5, 0.4209], ["N", 0.1667, 0.8333, 0.4209], ["N", 0.0, 0.0, 0.4209], ["N", 0.1667, 0.3333, 0.4209], ["N", 0.3333, 0.6667, 0.4209], ["N", 0.3333, 0.1667, 0.4209], ["N", 0.5, 0.5, 0.4209], ["N", 0.6667, 0.8333, 0.4209], ["N", 0.5, 0.0, 0.4209], ["N", 0.6667, 0.3333, 0.4209], ["N", 0.8333, 0.6667, 0.4209], ["N", 0.8333, 0.1667, 0.4209], ["Ga", 0.0, 0.5, 0.3789], ["Ga", 0.1667, 0.8333, 0.3789], ["Ga", 0.0, 0.0, 0.3789], ["Ga", 0.1667, 0.3333, 0.3789], ["Ga", 0.3333, 0.6667, 0.3789], ["Ga", 0.3333, 0.1667, 0.3789], ["Ga", 0.5, 0.5, 0.3789], ["Ga", 0.6667, 0.8333, 0.3789], ["Ga", 0.5, 0.0, 0.3789], ["Ga", 0.6667, 0.3333, 0.3789], ["Ga", 0.8333, 0.6667, 0.3789], ["Ga", 0.8333, 0.1667, 0.3789], ["N", 0.1667, 0.6667, 0.3652], ["N", 0.3333, 1.0, 0.3652], ["N", 0.1667, 0.1667, 0.3652], ["N", 0.3333, 0.5, 0.3652], ["N", 0.5, 0.8333, 0.3652], ["N", 0.5, 0.3333, 0.3652], ["N", 0.6667, 0.6667, 0.3652], ["N", 0.8333, 1.0, 0.3652], ["N", 0.6667, 0.1667, 0.3652], ["N", 0.8333, 0.5, 0.3652], ["N", 0.0, 0.8333, 0.3652], ["N", 1.0, 0.3333, 0.3652], ["H", 0.3333, 1.0, 0.3433], ["H", 0.1667, 0.1667, 0.3433], ["H", 0.3333, 0.5, 0.3433], ["H", 0.5, 0.8333, 0.3433], ["H", 0.6667, 0.6667, 0.3433], ["H", 0.6667, 0.1667, 0.3433], ["H", 0.8333, 0.5, 0.3433], ["H", 0.0, 0.8333, 0.3433], ["H", 1.0, 0.3333, 0.3433], ["Ga", 0.0004, 0.4997, 0.0011], ["Ga", 0.1671, 0.8355, 0.9998], ["Ga", 0.003, 0.0063, 0.9969], ["Ga", 0.1704, 0.3366, 0.002], ["Ga", 0.3325, 0.6684, 0.0004], ["Ga", 0.3323, 0.17, 0.9982], ["Ga", 0.5012, 0.5029, 0.9992], ["Ga", 0.6688, 0.8346, 0.0013], ["Ga", 0.5009, 0.0006, 0.9992], ["Ga", 0.666, 0.3328, 0.001], ["Ga", 0.8329, 0.6655, 0.9997], ["Ga", 0.8332, 0.1692, 0.9982], ["N", 0.1669, 0.6684, 0.0146], ["N", 0.3348, 0.004, 0.0125], ["N", 0.1678, 0.168, 0.0138], ["N", 0.336, 0.5044, 0.0145], ["N", 0.4987, 0.8341, 0.0142], ["N", 0.4981, 0.3337, 0.0138], ["N", 0.6681, 0.6668, 0.0141], ["N", 0.8361, 0.0038, 0.0129], ["N", 0.6655, 0.1651, 0.0143], ["N", 0.833, 0.4971, 0.0146], ["N", 0.9991, 0.8376, 0.013], ["N", 0.0003, 0.3324, 0.014], ["Ga", 0.1669, 0.6671, 0.0558], ["Ga", 0.334, 0.0011, 0.0548], ["Ga", 0.1667, 0.1659, 0.0553], ["Ga", 0.3342, 0.5009, 0.0558], ["Ga", 0.4995, 0.8335, 0.0556], ["Ga", 0.499, 0.333, 0.0553], ["Ga", 0.6667, 0.6662, 0.0555], ["Ga", 0.8346, 0.0011, 0.0549], ["Ga", 0.6665, 0.166, 0.0555], ["Ga", 0.833, 0.4996, 0.0559], ["Ga", 0.9996, 0.8344, 0.0548], ["Ga", 0.9993, 0.3326, 0.0556], ["N", 0.0, 0.5, 0.0694], ["N", 0.1667, 0.8333, 0.0694], ["N", 0.0, 0.0, 0.0694], ["N", 0.1667, 0.3333, 0.0694], ["N", 0.3333, 0.6667, 0.0694], ["N", 0.3333, 0.1667, 0.0694], ["N", 0.5, 0.5, 0.0694], ["N", 0.6667, 0.8333, 0.0694], ["N", 0.5, 0.0, 0.0694], ["N", 0.6667, 0.3333, 0.0694], ["N", 0.8333, 0.6667, 0.0694], ["N", 0.8333, 0.1667, 0.0694], ["Ga", 0.0, 0.5, 0.1114], ["Ga", 0.1667, 0.8333, 0.1114], ["Ga", 0.0, 0.0, 0.1114], ["Ga", 0.1667, 0.3333, 0.1114], ["Ga", 0.3333, 0.6667, 0.1114], ["Ga", 0.3333, 0.1667, 0.1114], ["Ga", 0.5, 0.5, 0.1114], ["Ga", 0.6667, 0.8333, 0.1114], ["Ga", 0.5, 0.0, 0.1114], ["Ga", 0.6667, 0.3333, 0.1114], ["Ga", 0.8333, 0.6667, 0.1114], ["Ga", 0.8333, 0.1667, 0.1114], ["N", 0.1667, 0.6667, 0.1251], ["N", 0.3333, 1.0, 0.1251], ["N", 0.1667, 0.1667, 0.1251], ["N", 0.3333, 0.5, 0.1251], ["N", 0.5, 0.8333, 0.1251], ["N", 0.5, 0.3333, 0.1251], ["N", 0.6667, 0.6667, 0.1251], ["N", 0.8333, 1.0, 0.1251], ["N", 0.6667, 0.1667, 0.1251], ["N", 0.8333, 0.5, 0.1251], ["N", 0.0, 0.8333, 0.1251], ["N", 1.0, 0.3333, 0.1251], ["Ga", 0.1667, 0.6667, 0.1671], ["Ga", 0.3333, 1.0, 0.1671], ["Ga", 0.1667, 0.1667, 0.1671], ["Ga", 0.3333, 0.5, 0.1671], ["Ga", 0.5, 0.8333, 0.1671], ["Ga", 0.5, 0.3333, 0.1671], ["Ga", 0.6667, 0.6667, 0.1671], ["Ga", 0.8333, 1.0, 0.1671], ["Ga", 0.6667, 0.1667, 0.1671], ["Ga", 0.8333, 0.5, 0.1671], ["Ga", 0.0, 0.8333, 0.1671], ["Ga", 1.0, 0.3333, 0.1671], ["N", 0.0, 0.5, 0.1808], ["N", 0.1667, 0.8333, 0.1808], ["N", 0.0, 0.0, 0.1808], ["N", 0.1667, 0.3333, 0.1808], ["N", 0.3333, 0.6667, 0.1808], ["N", 0.3333, 0.1667, 0.1808], ["N", 0.5, 0.5, 0.1808], ["N", 0.6667, 0.8333, 0.1808], ["N", 0.5, 0.0, 0.1808], ["N", 0.6667, 0.3333, 0.1808], ["N", 0.8333, 0.6667, 0.1808], ["N", 0.8333, 0.1667, 0.1808], ["Ga", 0.0, 0.5, 0.2228], ["Ga", 0.1667, 0.8333, 0.2228], ["Ga", 0.0, 0.0, 0.2228], ["Ga", 0.1667, 0.3333, 0.2228], ["Ga", 0.3333, 0.6667, 0.2228], ["Ga", 0.3333, 0.1667, 0.2228], ["Ga", 0.5, 0.5, 0.2228], ["Ga", 0.6667, 0.8333, 0.2228], ["Ga", 0.5, 0.0, 0.2228], ["Ga", 0.6667, 0.3333, 0.2228], ["Ga", 0.8333, 0.6667, 0.2228], ["Ga", 0.8333, 0.1667, 0.2228], ["N", 0.1667, 0.6667, 0.2365], ["N", 0.3333, 1.0, 0.2365], ["N", 0.1667, 0.1667, 0.2365], ["N", 0.3333, 0.5, 0.2365], ["N", 0.5, 0.8333, 0.2365], ["N", 0.5, 0.3333, 0.2365], ["N", 0.6667, 0.6667, 0.2365], ["N", 0.8333, 1.0, 0.2365], ["N", 0.6667, 0.1667, 0.2365], ["N", 0.8333, 0.5, 0.2365], ["N", 0.0, 0.8333, 0.2365], ["N", 1.0, 0.3333, 0.2365], ["H", 0.3333, 1.0, 0.2584], ["H", 0.1667, 0.1667, 0.2584], ["H", 0.3333, 0.5, 0.2584], ["H", 0.5, 0.8333, 0.2584], ["H", 0.6667, 0.6667, 0.2584], ["H", 0.6667, 0.1667, 0.2584], ["H", 0.8333, 0.5, 0.2584], ["H", 0.0, 0.8333, 0.2584], ["H", 1.0, 0.3333, 0.2584], ["O", 0.5375, 0.6813, 0.8536], ["Sn", 0.3952, 0.5667, 0.8212], ["O", 0.8428, 0.6325, 0.9624], ["O", 0.3474, 0.1436, 0.6396], ["Sn", 0.1647, 0.4922, 0.9386], ["O", 0.0026, 0.5849, 0.8022], ["O", 0.8169, 0.5514, 0.859], ["Hf", 0.4783, 0.5445, 0.8889], ["O", 0.6564, 0.8546, 0.642], ["O", 0.0025, 0.0205, 0.6409], ["O", 0.0372, 0.4108, 0.8612], ["O", 0.2857, 0.5652, 0.7002], ["Hf", 0.6821, 0.3846, 0.8811], ["O", 0.0169, 0.0385, 0.9582], ["Sn", 0.2936, 0.2349, 0.8669], ["O", 0.918, 0.5247, 0.699], ["O", 0.8569, 0.289, 0.8059], ["Hf", 0.8529, 0.4193, 0.775], ["O", 0.7126, 0.005, 0.7954], ["O", 0.9959, 0.4975, 0.6406], ["O", 0.537, 0.6955, 0.7894], ["O", 0.1614, 0.8223, 0.9613], ["Hf", 0.9357, 0.6898, 0.8309], ["Sn", 0.1568, 0.1928, 0.9349], ["O", 0.0174, 0.3263, 0.6917], ["O", 0.5475, 0.0255, 0.749], ["O", 0.507, 0.3739, 0.8609], ["Hf", 0.5937, 0.8784, 0.7672], ["O", 0.671, 0.3561, 0.6423], ["O", 0.1947, 0.825, 0.6954], ["O", 0.3469, 0.3519, 0.6871], ["Hf", 0.5933, 0.8792, 0.8735], ["O", 0.3038, 0.1959, 0.826], ["O", 0.288, 0.6743, 0.832], ["O", 0.798, 0.3012, 0.9013], ["O", 0.8083, 0.0073, 0.6886], ["Sn", 0.0872, 0.9112, 0.8805], ["O", 0.3818, 0.8057, 0.8814], ["O", 0.5771, 0.7406, 0.9056], ["O", 0.2456, 0.3515, 0.7432], ["O", 0.1937, 0.8507, 0.6386], ["Hf", 0.6583, 0.1602, 0.9355], ["O", 0.0942, 0.5925, 0.9111], ["O", 0.5105, 0.988, 0.9593], ["O", 0.7262, 0.3316, 0.7404], ["O", 0.5912, 0.3716, 0.6994], ["O", 0.5002, 0.9642, 0.6928], ["Hf", 0.5678, 0.1592, 0.7176], ["Hf", 0.1954, 0.5981, 0.8745], ["O", 0.8458, 0.1734, 0.6435], ["Hf", 0.4844, 0.311, 0.6612], ["O", 0.6878, 0.4264, 0.7932], ["O", 0.728, 0.8406, 0.7448], ["Hf", 0.9234, 0.248, 0.8833], ["Sn", 0.3131, 0.4936, 0.6637], ["O", 0.9784, 0.8739, 0.8463], ["O", 0.4991, 0.4979, 0.9606], ["O", 0.1352, 0.6062, 0.7467], ["Sn", 0.8786, 0.3709, 0.6699], ["Sn", 0.8718, 0.9093, 0.7151], ["O", 0.524, 0.9527, 0.8402], ["Hf", 0.01, 0.1495, 0.6694], ["Hf", 0.3331, 0.9592, 0.6683], ["O", 0.3072, 0.5554, 0.9059], ["Sn", 0.3614, 0.9904, 0.7712], ["O", 0.8822, 0.7382, 0.7084], ["Hf", 0.6528, 0.5969, 0.7817], ["Hf", 0.5127, 0.296, 0.819], ["O", 0.3226, 0.1895, 0.958], ["Sn", 0.0641, 0.7241, 0.7259], ["Sn", 0.6558, 0.0081, 0.6645], ["O", 0.3314, 0.6657, 0.96], ["O", 0.4131, 0.1769, 0.748], ["O", 0.1712, 0.8818, 0.7534], ["O", 0.1135, 0.1064, 0.891], ["O", 0.8858, 0.6059, 0.7532], ["O", 0.0538, 0.0694, 0.7047], ["O", 0.5819, 0.5111, 0.7413], ["O", 0.8121, 0.1868, 0.9603], ["O", 0.6411, 0.2548, 0.846], ["Sn", 0.7544, 0.5184, 0.7199], ["O", 0.1606, 0.3228, 0.6426], ["O", 0.9853, 0.8002, 0.912], ["Sn", 0.2014, 0.6677, 0.7905], ["O", 0.5428, 0.2296, 0.9113], ["O", 0.9835, 0.3387, 0.7568], ["O", 0.486, 0.4603, 0.8055], ["O", 0.6512, 0.8266, 0.9629], ["O", 0.3073, 0.4365, 0.8571], ["O", 0.5022, 0.1208, 0.8011], ["Sn", 0.3231, 0.8896, 0.8467], ["Sn", 0.6866, 0.1251, 0.8232], ["O", 0.2363, 0.8701, 0.8077], ["O", 0.4716, 0.4733, 0.6412], ["O", 0.504, 0.0083, 0.6393], ["O", 0.7146, 0.2047, 0.6864], ["O", 0.6328, 0.3026, 0.9623], ["O", 0.8168, 0.7142, 0.8033], ["O", 0.1903, 0.3546, 0.9625], ["O", 0.7799, 0.0794, 0.8592], ["O", 0.0209, 0.5096, 0.9621], ["O", 0.6221, 0.4998, 0.9075], ["Hf", 0.5118, 0.8158, 0.939], ["O", 0.3404, 0.325, 0.9087], ["Sn", 0.5032, 0.3486, 0.9387], ["Sn", 0.0489, 0.2779, 0.7929], ["Sn", 0.1364, 0.4376, 0.7267], ["O", 0.4044, 0.1402, 0.6916], ["O", 0.6256, 0.9916, 0.9104], ["O", 0.3834, 0.8099, 0.774], ["O", 0.0553, 0.2913, 0.916], ["Hf", 0.0083, 0.6813, 0.94], ["O", 0.2204, 0.4884, 0.7942], ["Hf", 0.3975, 0.3304, 0.7278], ["O", 0.1243, 0.742, 0.861], ["O", 0.2929, 0.0292, 0.8707], ["O", 0.3415, 0.6544, 0.641]]}, "definitions": "The barrier for holes is the channel's valence edge less the insulator's, and that for electrons is the insulator's conduction edge less the channel's. By our own rule, the glass's valence edge passes over one filled level for every 20 anions, which in oxides usually puts it 0.2 to 0.7 eV under the highest, and with nitrogen can put it further. Its conduction edge passes over up to as many empty levels that are spread over fewer than ten atoms.", "run_times": ["r²SCAN and HSE06 on the channel's crystal (4 atoms): 11 s on 16 vCPUs (Intel Xeon).", "melt, quench and vibrations of the glass with PET-MAD, 6 runs (102 atoms): 1,471 to 1,591 s each on 4 vCPUs (AMD EPYC).", "r²SCAN relaxation of the glass in the DFT code, 6 runs (102 atoms): 178 to 935 s each on 16 vCPUs (AMD EPYC, Intel Xeon).", "levels of the glass in the DFT code, once with HSE06 and twice with dielectric-dependent PBE0, 6 runs (102 atoms): 383 to 2,407 s each on 16 vCPUs (AMD EPYC, Intel Xeon).", "melt and quench of the insulator on the channel with PET-MAD, 10 runs (285 atoms): 1,257 to 2,180 s each on 16 vCPUs (AMD EPYC).", "r²SCAN relaxation of the stack in the DFT code, 10 runs (375 atoms): 506 to 1,375 s each on 16 vCPUs (AMD EPYC, Intel Xeon)."]}